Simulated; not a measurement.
{"formula": "Cu4MgGa2Al2O4(AsO4)4", "space_group": "P1", "property": "magnetic ground state among collinear orders", "method": {"name": "r²SCAN", "program": "dft", "known_error": "On oxides and halides that come out as metals without a U in our tests, it told rightly whether a magnet has a net moment or is an antiferromagnet in 25 of 44, and gave moments to 32 of 38 that have no magnetic order. Its competing phases and elements may have used any of our builds. Put on one zero, their energies agreed within 0.13 meV per atom in nine of ten, but about one magnetic run in fifty ended in another state."}, "notes": ["The moments are spins alone, and a site's is that within a sphere whose radius is about 0.4 of its atom's shortest bond.", "A label such as Cu1 counts that element's sites, in the structure's order.", "r²SCAN binds monovalent Cu in oxides too weakly against divalent Cu and the metal, by about 0.1 eV for each Cu atom in our test against measurement. So it makes Cu₂O unstable against CuO and Cu, though the real one is stable.", "Without a U, r²SCAN can turn an insulating oxide or halide with moments into a metal.", "r²SCAN can give a metal moments that are too large, or that the real one lacks, and can choose the wrong order."], "caution": "Some of these results are doubtful; see the notes after them.", "structure": {"cell": {"a": 5.666, "b": 7.523, "c": 10.64, "alpha": 91.02, "beta": 88.79, "gamma": 79.83}, "sites": [["Cu", "1a", 0, 0, 0], ["Cu", "1a", 0.2863, -0.0751, 0.5091], ["Cu", "1a", 0.4795, -0.096, 0.7792], ["Cu", "1a", 0.8128, -0.0787, 0.3085], ["Mg", "1a", 0.8138, 0.7002, 0.0652], ["Ga", "1a", 0.4118, 0.533, 0.9765], ["Ga", "1a", 0.8332, 0.2588, 0.4664], ["Al", "1a", 0.3445, 0.2388, 0.3298], ["Al", "1a", 0.9231, 0.5235, 0.8274], ["As", "1a", 0.3084, 0.6631, 0.2669], ["As", "1a", 0.4622, 0.1114, 0.047], ["As", "1a", 0.8109, 0.6728, 0.5516], ["As", "1a", 0.9239, 0.1181, 0.7393], ["O", "1a", 0.1443, 0.1597, 0.4309], ["O", "1a", 0.0985, 0.5941, 0.948], ["O", "1a", 0.1917, 0.0102, 0.6808], ["O", "1a", 0.2996, 0.4756, 0.3467], ["O", "1a", 0.2814, 0.1854, 0.1715], ["O", "1a", 0.3243, -0.0185, 0.9516], ["O", "1a", 0.419, 0.8233, 0.3448], ["O", "1a", 0.5009, 0.6132, 0.1371], ["O", "1a", 0.5341, 0.2882, 0.971], ["O", "1a", 0.5396, 0.7752, 0.6122], ["O", "1a", 0.6448, 0.1579, 0.3588], ["O", "1a", 0.649, 0.6273, 0.8995], ["O", "1a", 0.717, -0.0247, 0.0961], ["O", "1a", 0.7743, 0.5054, 0.4498], ["O", "1a", 0.7368, 0.2095, 0.6271], ["O", "1a", 0.795, -0.0261, 0.8254], ["O", "1a", 0.9472, 0.8211, 0.4749], ["O", "1a", 0.9774, 0.5853, 0.6736], ["O", "1a", 0.9825, 0.2871, 0.8346], ["O", "1a", 1.0295, 0.7319, 0.2099]], "relaxed_in": "r²SCAN", "starting_structure": "a calculated one from the Materials Project"}, "values": {"magnetic_order": "ferromagnetic", "kind_of_order_is_decided_in_this_method": false, "net_moment_μB_per_formula_unit": 2.0, "magnetisation_T": 0.052, "site_moments_μB": {"Cu1": 0.06, "Cu2": 0.61, "Cu3": 0.46, "Cu4": 0.4, "O1": 0.04, "O3": 0.07, "O7": 0.04, "O10": 0.08, "O17": 0.04}, "spin_polarisation_at_fermi_level_percent": -100, "whole_band_gap_of_the_insulating_spin_eV": 1.48, "list_of_orders": [{"order": "spins opposed in none of the Cu2–Cu3 pairs at 3.09 Å, all of the Cu2–Cu4 pairs at 3.47 Å, all at 3.63 Å and all of the Cu3–Cu4 pairs at 5.98 Å", "energy_meV_per_magnetic_atom": 0}, {"order": "spins opposed in none of the Cu2–Cu3 pairs at 3.09 Å, none of the Cu2–Cu4 pairs at 3.47 Å, all at 3.63 Å and none of the Cu3–Cu4 pairs at 5.98 Å", "energy_meV_per_magnetic_atom": 4.1}, {"order": "spins opposed in none of the Cu2–Cu3 pairs at 3.09 Å, none of the Cu2–Cu4 pairs at 3.47 Å, all at 3.63 Å and all of the Cu3–Cu4 pairs at 5.98 Å", "energy_meV_per_magnetic_atom": 4.4}, {"order": "spins opposed in all of the Cu2–Cu3 pairs at 3.09 Å, none of the Cu2–Cu4 pairs at 3.47 Å, all at 3.63 Å and none of the Cu3–Cu4 pairs at 5.98 Å", "energy_meV_per_magnetic_atom": 13.3}]}, "ground_state": {"method": "r²SCAN", "program": "dft", "energy_above_hull_meV_per_atom": 73}, "notes_on_the_results": {"notes": ["By their coarse meshes of k-points, the list's energies can be several meV off.", "The polarisation is averaged over about 0.1 eV, and is negative since it favours the minority spin.", "The crystal's relaxation moved far from the starting structure.", "The magnetic order is undecided, since the lowest states are too close to rank with confidence. The values are for one of them.", "This is the lowest state found from 14 collinear starts. The list's distances and energies, per magnetic atom, are from rougher runs with fewer k-points, on the structure relaxed from parallel spins. The list leaves out further states, from +6.4 up. The atoms that count as magnetic here are 3/4 of the Cu.", "The ground state's Fermi level lies less than 0.1 eV above a gap of about 0.4 eV, with 1 electron between them for every 33 atoms, and about 0.4 eV below a gap of about 0.5 eV, with 2 holes between them for every 33 atoms. It is a half-metal, with its gap in the majority spin."]}}